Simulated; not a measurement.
{"formula": "Be3Mn4Ge3O12Se", "space_group": "P-43n", "property": "a calculation that gave no result", "of": {"calculation": "magnetocrystalline anisotropy", "settings": {"functional": "r2SCAN", "self-consistent": false}}, "method": {"name": "magnetocrystalline anisotropy, for the crystal as relaxed in r²SCAN+U (U = 1.7 eV on Mn)", "program": "dft"}, "notes": ["The remaining notes are on the crystal's structure and ground state.", "In our tests on oxides, the gap in r²SCAN with a U missed measured ones by 0.5 eV on average, and was about as often too wide as too narrow.", "r²SCAN+U can choose the wrong magnetic order, or give one to a crystal that really has none."], "structure": {"cell": {"a": 8.516}, "sites": [["Be", "6c", 0.25, 0.5, 0], ["Mn", "8e", 0.1738, 0.1738, 0.1738], ["Ge", "6d", 0.25, 0, 0.5], ["O", "24i", 0.0882, 0.3533, 0.6361], ["Se", "2a", 0, 0, 0]], "relaxed_in": "r²SCAN+U (U = 1.7 eV on Mn)", "starting_structure": "a calculated one from the Materials Project"}, "ground_state": {"method": "r²SCAN+U", "program": "dft", "energy_above_hull_meV_per_atom": 0, "magnetic_order": "antiferromagnetic"}, "notes_on_the_results": {"notes": ["The anisotropy is not settled, since the spins' response to spin–orbit coupling comes out unstable. An unstable response may be the method's fault, or the calculated collinear order may be no minimum."]}, "run_times": {"this_calculation": ["r²SCAN single point with force-theorem magnetic anisotropy, stopped by an error, 3 runs (46 atoms, 3×3×3 k-mesh, spin-polarised): 91 s to 5.0 min each on 16 vCPUs, summing to 9.2 min."]}}